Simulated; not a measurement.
{"formula": "MgZnSn2As4", "space_group": "I-4", "property": "point defect", "of": {"defect": "Al on Mg's site"}, "method": {"name": "r²SCAN+rVV10 supercell at one k-point, searched from several starting structures in PBEsol, corrected for its size, and set against HSE06's band edges", "program": "VASP 6.6.1, with our DFT code for the band edges and the permittivity, and pydefect 0.10.1 for the correction", "known_error": "Twenty donors' levels were 0.15 eV from measured ones on average, but the seven deeper than 0.1 eV were 0.4 off and the worst 1.4; formation energies were 0.5 eV off for Schottky and Frenkel pairs, nearly all in halides, and a like calculation of neutral oxygen vacancies was 0.8 eV off."}, "notes": ["Charges from +1 to −1 were calculated, in a supercell of 48 atoms whose images lie 11.1 Å apart. There, at one mean-value k-point, away from Γ, VASP relaxed seven defect structures with PBEsol, and then, with r²SCAN+rVV10, the best at each charge that the defect held. A relaxation stops, often at its first step in the second functional, once it is predicted to gain under 4 meV more in the first or 8 meV in the second, and that gain is counted. One that runs out of steps may have up to 50 meV left. The size correction (after Kumagai and Oba) uses a static permittivity of 13.6 to 14.1 by axis.", "Only the nearest neighbours are listed, so longer bonds may be left out."], "caution": "Some of these results are doubtful; see the notes after them.", "structure": {"cell": {"a": 5.942, "c": 11.848}, "sites": [["Mg", "2a", 0, 0, 0], ["Zn", "2c", 0, 0.5, 0.25], ["Sn", "2b", 0, 0, 0.5], ["Sn", "2d", 0, 0.5, 0.75], ["As", "8g", 0.2376, 0.2593, 0.1288]], "relaxed_in": "r²SCAN+rVV10", "starting_structure": "a calculated one from the Open Quantum Materials Database"}, "values": {"host_band_gap_eV": 0.97, "stable_charges": [1, 0], "transition_levels": [{"charges": "+1/0", "above_valence_band_eV": 0.97, "below_conduction_band_eV": 0.01, "kind": "shallow donor"}], "formation_energy_with_fermi_level_at_valence_band_top_eV": {"+1": -0.51, "0": 0.46}, "formation_energy_with_fermi_level_in_mid_gap_eV": -0.02, "growth_for_these_energies": {"favours_the_defect": "most", "chemical_potentials_from_elements_at_0_K_eV": {"Al": -1.04, "Mg": -1.25}, "in_equilibrium_with": ["the phases into which the crystal would decompose, in its place", "solid ZnSnAs₂ from the Materials Project", "solid AlAs from the Materials Project", "solid SnAs from the Materials Project"]}}, "ground_state": {"method": "r²SCAN+rVV10", "program": "our DFT code", "energy_above_hull_meV_per_atom": 8, "magnetic_order": "none"}, "notes_on_the_results": {"notes": ["Aligned by the mean electrostatic potential, HSE06's valence-band top lies 0.18 eV below r²SCAN+rVV10's, and its conduction-band bottom 0.17 eV above r²SCAN+rVV10's, whose gap is 0.62 eV with the supercell's settings. These values leave out spin–orbit coupling, which narrows the ground state's gap by 0.08 eV. Unless it is said below, a deep level stays put while those edges move, so its depth changes by that edge's shift.", "The level (+1/0) is shallow: no deeper state of its electron was found by a search that began in PBEsol, and a hydrogen-like model with a calculated band mass of 0.081 free-electron masses binds it by under 0.01 eV.", "At a charge of +1, it has 4 As at 2.49 Å, where Mg had 4 As at 2.59 Å.", "These energies put the crystal 8 meV per atom above its competing phases of other formulas, which is within the functional's error, so it is taken as level with them, which narrows the chemical potentials' range or fixes them.", "At a charge of −1 the extra electrons spread widely from each of the search's usual starting structures that settled in PBEsol, whose conduction band lies too low. So two distorted starting structures were relaxed again at a k-point where that band lies 0.18 eV higher. None gave a settled structure with those electrons localised in the gap. A DX centre isn't ruled out.", "With the Fermi level at the valence-band top, the formation energy is 2.98 eV at a charge of −1. By these runs that charge is never stable, and in a larger cell the defect may not keep it.", "With the Fermi level less than 0.51 eV above the valence-band top its energy is below zero, so it would form until it had pushed the Fermi level back.", "The remaining notes are on the crystal's structure and ground state.", "At its size, the gap in r²SCAN+rVV10 is typically 20 to 40% too narrow, by our tests, and can be under half the real one."]}, "run_times": {"this_property": ["Our DFT code, r²SCAN single point, 2 runs (8 atoms): 8 s (4×4×4 k-mesh) and 13 s (200 k-points) on 4 vCPUs.", "Our DFT code, r²SCAN single point with band energies, 3 runs (8 atoms): from 9 s (5×5×5 k-mesh, bands at 4 k-points) to 29 s (128 k-points, bands at 97 k-points) on 4 vCPUs (AMD EPYC), summing to 49 s.", "Our DFT code, HSE06 single point with band energies (8 atoms, 75 k-points, bands at 1 k-point): 51 s on 16 vCPUs (AMD EPYC).", "Our DFT code, r²SCAN DFPT Γ-point phonons, permittivity and Born charges with their ground state (8 atoms, 200 k-points, further k-points of its own for the field's response): 2.3 min on 16 vCPUs (AMD EPYC).", "pydefect, finite-size charge corrections, 7 runs: 2 to 3 s each on 4 vCPUs, summing to 15 s.", "Its runs, timed or not, include those on the perfect crystal, and any on an element, but not those behind its hull of competing phases."]}}